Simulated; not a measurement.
{"formula": "LiBiPt2O4", "space_group": "P4/nmm", "property": "spin–orbit splittings at the band edges", "method": {"name": "r²SCAN with spin–orbit coupling", "program": "dft", "known_error": "In our tests on 11 semiconductors with no atom heavier than tellurium, r²SCAN's split-off energies were typically 5% under the measured ones (in Carrier and Wei, arXiv:cond-mat/0403409), while its gaps are usually too narrow, and its spin splittings have had only one test against measurement (Sakano et al., arXiv:1205.3005)."}, "notes": ["The bands, and so the gap, were made self-consistent with spin–orbit coupling, with no atom moved.", "The crystal has an inversion, which with time reversal keeps every level twofold, so no band's spins are split.", "Coordinates of k are in the reciprocal axes of the conventional cell."], "caution": "Some of these results are doubtful; see the notes after them.", "structure": {"origin_choice": 2, "cell": {"a": 6.912, "c": 4.355}, "sites": [["Li", "2a", 0.75, 0.25, 0], ["Bi", "2c", 0.25, 0.25, 0.0351], ["Pt", "4e", 0, 0, 0.5], ["O", "8i", 0.25, 0.523, 0.7407]], "relaxed_in": "r²SCAN", "starting_structure": "a calculated one from the Open Quantum Materials Database"}, "values": {"r²SCAN_gap_without_the_coupling_eV": 0.45, "r²SCAN_gap_with_the_coupling_eV": 0.44, "valence_top_at": "Z", "conduction_bottom_at": "near k = (0.5, 0.48, 0.5)", "valence_spin_splitting_meV": 0, "valence_spin_splitting_coefficient_α_eV_Å": 0, "conduction_spin_splitting_meV": 0, "conduction_spin_splitting_coefficient_α_eV_Å": 0}, "ground_state": {"method": "r²SCAN", "program": "dft", "energy_above_hull_meV_per_atom": 0, "magnetic_order": "none"}, "notes_on_the_results": {"notes": ["In so narrow a gap the coupling may have inverted the bands, which this calculation doesn't check.", "Without the coupling, neither edge is a threefold level that lies clear of the other bands, so no split-off energy is given.", "The remaining notes are on the crystal's structure and ground state.", "In r²SCAN, a gap as narrow as this crystal's is often half the real one, or less."]}, "run_times": {"this_property": ["r²SCAN+SOC single point with band energies (16 atoms, 72 k-points, with a search for the band edges over many further k-points): 8 s on 16 vCPUs (AMD EPYC)."]}}